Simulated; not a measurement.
{"formula": "Sr6ZrO8", "space_group": "Fm-3m", "property": "barrier to an ion's migration", "of": {"ion": "Sr", "charge": 2, "mechanism": "interstitial", "path": "the easiest"}, "method": {"name": "r²SCAN in a supercell, on paths from nudged elastic bands in the learned potential PET-MAD", "program": "The DFT code, with UPET 0.3.1 and ASE 3.30 for the paths", "known_error": "For insulators' own interstitials we have compared only four barriers with measurements, and plain r²SCAN was 0.2 to 0.4 eV too low for F in three fluorites, and 0.06 for Ag in AgBr; the highest of those barriers is about 1.0 eV."}, "notes": ["The barrier is the least energy, above the lowest form of one isolated interstitial, at which the hops that were found join into an endless path. The energy to make the interstitial, its binding to other defects, and zero-point motion are left out.", "The supercell has 60 atoms and repeats every 10.1 Å, with the crystal's lattice held. The interstitial is made by adding Sr²⁺, against a uniform background charge, so no polaron goes with it.", "The potential's own figures and the hops' lengths come from structures that the learned potential PET-MAD relaxed and DFT didn't. The potential was trained on r²SCAN, and has no notion of charge.", "Fixed settings of the search for hops, unless a run says otherwise: BFGS relaxes the defect's forms to 0.015 eV/Å or for 150 steps, whichever comes first. Each hop is first relaxed halfway along, in up to 5 of the roomiest ways past the atoms in between. Only hops that may bear on a barrier, and a few more, get a band, by one of those ways. Another way gets one only if its middle lies below that band's top, so a lower way can be missed. A band starts with 5 to 9 images between its ends, and has springs of 1 eV/Å² and the improved tangent. FIRE moves it to 0.3 eV/Å or for 25 steps, and then, with its top image climbing and looser limits for the others, to 0.04 eV/Å or for 80 steps. A band that passes a resting place is split there. A top image that hasn't settled is then moved on its own, by BFGS. A hop is given up if its ends relax to other places, if over 0.12 eV/Å is left on its top image, or if an atom jumps over 2.2 Å between images. In a larger cell BFGS relaxes each form and saddle to 0.01 eV/Å or for 110 steps, with a saddle kept from moving along its unstable mode, or along its band if none is found. It counts as lost there if its fastest atom's distance to one of its 4 nearest neighbours changes by over 0.3 Å. Any band still running 120 minutes into the search is stopped, and so is any relaxation at 180 minutes.", "Fixed settings of the denser bands in PET-MAD: up to 12 hops that still have no saddle, and may decide the easiest path or the barrier that was asked for, get such bands from two starts, and keep the lower. Those have 7 to 35 images between their ends, whatever number the run has set, and springs of 5 eV/Å². FIRE moves them whole for up to 250 steps, and only then do their top images climb, by BFGS. They are given up 220 minutes into the search, and in this potential the search's other two limits on time are 180 minutes longer than usual.", "Fixed settings of DFT's correction of a hop: it takes up to 10 quasi-Newton steps, which start from the potential's force constants and move no atom over 0.2 Å. They end once the next is predicted to change the energy by under 0.02 eV, or 0.06 after the last that is allowed, and that change is added. A saddle whose first forces reach 0.15 eV/Å (rms) is also tested by a step off it, if any step is left.", "The remaining notes are on the crystal's structure and ground state.", "The gap in r²SCAN is typically 20 to 30% too narrow, by our tests."], "caution": "Some of these results are doubtful; see the notes after them.", "values": {"barrier_eV": 2.94, "path_crosses_the_crystal": "in all three directions", "hops_calculated_in_DFT": [{"between": "two like interstitial sites", "atoms_move_by_Å": [3.59, 3.58], "saddle_above_the_lowest_form_eV": 2.94}], "neighbours_of_the_ion_that_moves_farthest": {"at_the_limiting_saddle": "4 O at 2.30 to 2.66 Å and 2 Sr at 3.02 Å", "nearest_other_atom_there": "Sr at 3.62 Å", "nearest_O_there_had_they_not_moved": "2.19 to 2.88 Å"}, "by_the_learned_potential_alone": {"barrier_without_size_correction_eV": 2.93, "energies_along_the_limiting_hop_without_size_correction_eV": [0.0, 0.24, 1.23, 2.42, 2.93, 2.63, 1.47, 0.32, 0.0], "limiting_hop_bows_by_Å": 0.5}}, "structure": {"cell": {"a": 10.145}, "sites": [["Sr", "24d", 0, 0.25, 0.25], ["Zr", "4a", 0, 0, 0], ["O", "8c", 0.25, 0.25, 0.25], ["O", "24e", 0.211, 0, 0]], "relaxed_in": "r²SCAN", "starting_structure": "a calculated one from the Alexandria database"}, "ground_state": {"method": "r²SCAN", "program": "dft", "energy_above_hull_meV_per_atom": 19, "magnetic_order": "none"}, "notes_on_the_results": {"notes": ["As the potential relaxes it in this supercell, without DFT, the interstitial is at (0.00, 0.00, 0.50), with 6 O at 2.58 to 2.87 Å and 12 Sr at 3.61 to 3.76 Å.", "The barrier isn't corrected for the strain between the defect and its periodic copies, which is often worth 0.1 eV. The potential's correction, from a cell of 240 atoms (17.6 Å), wasn't applied, since not every form and saddle could be followed into that cell. By a sum over point charges, the charge's interaction with its copies makes the barrier too high by about 0.8 eV divided by the static permittivity, which wasn't calculated.", "On the potential's interstitial and saddle, r²SCAN found forces of 0.10 eV/Å (rms). Relaxing them in r²SCAN moved atoms by up to 0.10 Å. That took 1 step for the interstitial and 1 step for the saddle.", "In the supercell the potential has 2.93 eV for the saddle that limits its own easiest path, and on the same structures, with no atom moved, a second potential, PET-OMat, has 3.07 eV.", "The search follows a limited number of forms and hops, and can miss a lower path. Of 2 candidate hops, all were followed to a saddle, and 1 of those proved to be several hops in a row."]}, "run_times": {"this_property": ["The learned potential PET-MAD, relaxations and nudged elastic bands for an interstitial's hops, then single points of the smaller cell in PET-OMat (61 atoms, at least 2 paths, minima and saddles relaxed again with 241 atoms): 38 min on 16 vCPUs (AMD EPYC).", "The learned potential PET-MAD, finite-difference Hessian to precondition DFT's steps, 2 runs (61 atoms): 44 to 48 s each on 4 vCPUs (AMD EPYC).", "r²SCAN single point, 4 runs (61 atoms, 1 k-point, charged cell): 14 to 21 s each on 4 vCPUs (AMD EPYC), summing to 71 s.", "Together these used 10 vCPU-hours."]}}